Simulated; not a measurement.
{"formula": "LaYO2(O2)", "space_group": "Cm", "property": "elastic stiffness", "method": {"name": "r²SCAN, from the stresses under strains of about 1% with the atoms relaxed, at 0 K", "program": "dft", "known_error": "In our tests of r²SCAN on semiconductors and insulators without moments, the bulk modulus was typically 6% from the measured one (167 crystals), and the shear modulus 4%, mostly too high (57)."}, "notes": ["The constants are the independent ones, in Voigt's notation, with x along a and y in the plane of a and b.", "The first three moduli are a polycrystal's, as Hill's means of Reuss's and Voigt's bounds, and they give the sound speeds and the Debye temperature. The hydrostatic bulk modulus is a single crystal's, in the limit of zero pressure. The minimum conductivity is Cahill's estimate of what vibrations alone would carry in the same solid fully disordered, at high temperature, and isn't the crystal's.", "An elastically stable crystal can still have unstable vibrations.", "The remaining notes are on the crystal's structure and ground state.", "The gap in r²SCAN is typically 20 to 30% too narrow, by our tests."], "structure": {"cell": {"a": 6.66, "b": 3.981, "c": 6.462, "beta": 98.01}, "sites": [["La", "2a", 0, 0, 0], ["Y", "2a", 0.398, 0, 0.4614], ["O", "2a", 0.0522, 0, 0.387], ["O", "2a", 0.3546, 0, 0.1062], ["O", "2a", 0.624, 0, 0.7869], ["O", "2a", 0.7826, 0, 0.6462]], "relaxed_in": "r²SCAN", "starting_structure": "a calculated one from the Alexandria database"}, "values": {"bulk_modulus_GPa": 141, "shear_modulus_GPa": 57.4, "young_modulus_GPa": 152, "poisson_ratio": 0.32, "elastically_stable": true, "elastic_constants_GPa": {"C11": 198, "C12": 127, "C13": 97.1, "C22": 211, "C23": 108, "C33": 202, "C44": 67.1, "C55": 79.4, "C66": 63.9, "C15": -14.5, "C25": 10.2, "C35": 21.4, "C46": 13.1}, "density_g_per_cm3": 5.71, "hydrostatic_bulk_modulus_GPa": 140, "bulk_modulus_bounds_GPa": [140, 142], "shear_modulus_bounds_GPa": [54.2, 60.7], "universal_anisotropy_index": 0.61, "bulk_over_shear_modulus": 2.46, "young_moduli_along_x_y_z_GPa": [107, 115, 132], "linear_compressibilities_along_x_y_z_per_TPa": [2.42, 1.84, 2.87], "longitudinal_sound_speed_km_per_s": 6.17, "transverse_sound_speed_km_per_s": 3.17, "mean_sound_speed_km_per_s": 3.55, "debye_temperature_K": 437, "minimum_lattice_thermal_conductivity_W_per_m_K": 1.2}, "ground_state": {"method": "r²SCAN", "program": "dft", "energy_above_hull_meV_per_atom": 28, "magnetic_order": "none"}, "run_times": {"this_property": ["r²SCAN relaxation in a fixed cell for the elastic constants, 7 runs (6 atoms, 240 k-points): from 14 s (6 steps) to 32 s (5 steps) on 4 vCPUs, summing to 2.5 min.", "r²SCAN relaxation in a fixed cell for the elastic constants (6 atoms, 240 k-points, 6 steps): 26 s on 16 vCPUs (Intel Xeon).", "Together these used 17 vCPU-minutes."]}}